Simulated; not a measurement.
{"formula": "CuInSiTe4", "space_group": "I-4", "property": "infrared spectrum", "method": {"name": "r²SCAN+rVV10, from the harmonic vibrations at Γ and the Born charges, with the response to a field in r²SCAN", "program": "dft", "known_error": "In our tests of r²SCAN on 200 measured infrared and Raman lines of 41 crystals, half of the frequencies were within 1.6% and nine in ten within 7%, soft ones worst, but no intensity was compared with a measurement."}, "notes": ["By symmetry, the optical modes are 3A, seen in Raman spectra alone; and 5B + 5E, seen in both Raman and infrared spectra.", "Only a few kinds of bond are examined in naming a mode's motion, so it may also stretch others.", "The lines are at their harmonic, transverse frequencies. Stability away from Γ wasn't calculated. Intensities are areas, averaged over directions and for a mole of the formula as it's written. A relative one has the largest as 100, and is null where symmetry forbids the line. Brackets give the direction of the field that is absorbed. Only the main shares of the kinetic energy are given.", "The values leave out spin–orbit coupling.", "The remaining notes are on the crystal's structure and ground state.", "r²SCAN+rVV10 puts Cu's and Ag's filled d levels too high, so such a compound's gap is typically 0.6 to 1.1 eV too narrow, and can close.", "With spin–orbit coupling a gap in r²SCAN+rVV10 is usually too narrow, so it needn't be nearer the real one than the gap without."], "structure": {"cell": {"a": 6.192, "c": 11.266}, "sites": [["Cu", "2a", 0, 0, 0], ["In", "2b", 0, 0, 0.5], ["Si", "2c", 0, 0.5, 0.25], ["Te", "8g", 0.2335, 0.2324, 0.1383]], "relaxed_in": "r²SCAN+rVV10", "starting_structure": "a calculated one, made by putting other elements into a structure from the Materials Project or the Crystallography Open Database and relaxing it with the learned potential PET-OMat"}, "values": {"infrared_active_lines": 10, "strongest_line_cm-1": 352, "its_intensity_km_per_mol": 438, "total_intensity_km_per_mol": 1051, "highest_polar_longitudinal_frequency_cm-1": 360, "lines": [{"frequency_cm-1": 54, "symmetry": "E (⊥ c)", "relative_intensity": 3, "raman_active": true, "kinetic_energy": "Te 73%, In 16%"}, {"frequency_cm-1": 70, "symmetry": "B (∥ c)", "relative_intensity": 3, "raman_active": true, "kinetic_energy": "Te 43%, In 37%, Cu 21%"}, {"frequency_cm-1": 77, "symmetry": "E (⊥ c)", "relative_intensity": 1, "raman_active": true, "kinetic_energy": "Te 62%, Cu 17%"}, {"frequency_cm-1": 104, "symmetry": "A", "relative_intensity": null, "raman_active": true, "kinetic_energy": "Te 100%"}, {"frequency_cm-1": 107, "symmetry": "B (∥ c)", "relative_intensity": 0, "raman_active": true, "kinetic_energy": "Te 92%"}, {"frequency_cm-1": 130, "symmetry": "A", "relative_intensity": null, "raman_active": true, "kinetic_energy": "Te 100%"}, {"frequency_cm-1": 149, "symmetry": "A", "relative_intensity": null, "raman_active": true, "kinetic_energy": "Te 100%"}, {"frequency_cm-1": 153, "symmetry": "E (⊥ c)", "relative_intensity": 0, "raman_active": true, "kinetic_energy": "Cu 54%, Te 33%", "motion": "stretches Cu–Te"}, {"frequency_cm-1": 161, "symmetry": "B (∥ c)", "relative_intensity": 21, "raman_active": true, "kinetic_energy": "Cu 49%, In 26%, Te 24%", "motion": "stretches Cu–Te"}, {"frequency_cm-1": 171, "symmetry": "E (⊥ c)", "relative_intensity": 49, "raman_active": true, "kinetic_energy": "Te 50%, In 41%"}, {"frequency_cm-1": 181, "symmetry": "B (∥ c)", "relative_intensity": 5, "raman_active": true, "kinetic_energy": "Te 60%, Cu 20%, In 20%", "motion": "stretches Cu–Te"}, {"frequency_cm-1": 308, "symmetry": "B (∥ c)", "relative_intensity": 57, "raman_active": true, "kinetic_energy": "Si 89%", "motion": "stretches Si–Te"}, {"frequency_cm-1": 352, "symmetry": "E (⊥ c)", "relative_intensity": 100, "raman_active": true, "kinetic_energy": "Si 89%", "motion": "stretches Si–Te"}]}, "ground_state": {"method": "r²SCAN+rVV10", "program": "dft", "energy_above_hull_meV_per_atom": 18, "magnetic_order": "none"}, "notes_on_the_results": {"notes": ["The Born charges, as means over directions and each element's atoms, are 0.68 for Cu, 2.78 for In, 2.37 for Si and −1.46 for Te. A line's dipole needn't follow from the mean Born charges, since their principal values run from −2.21 to −0.93 for Te."]}, "run_times": {"this_property": ["r²SCAN+rVV10 finite-difference Γ-point phonons with their ground state (7 atoms, 5×5×5 k-mesh): 53 s on 16 vCPUs (AMD EPYC).", "r²SCAN DFPT permittivity and Born charges with their ground state (7 atoms, 5×5×5 k-mesh, further k-points of its own for the field's response): 79 s on 4 vCPUs (Intel Xeon 6975P-C).", "Together these used 19 vCPU-minutes."]}}